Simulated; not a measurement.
{"formula": "Pd6Ag5Sn", "space_group": "P2/m", "property": "electric field gradients and quadrupole couplings", "method": {"name": "r²SCAN", "program": "our DFT code", "known_error": "In our tests on 74 crystals, 83 quadrupole couplings of various elements lay typically 10% from the measured ones, and within 25% four times in five, though small ones can be far off."}, "notes": ["The gradients are for atoms at rest. Vzz is the tensor's principal value of largest size. A coupling is the size of eQVzz/h, for the isotope's tabulated quadrupole moment Q (Stone, IAEA, INDC(NDS)-0833, 2021). A site's number counts its element's sites in the structure's order.", "Spin–orbit coupling is left out, which can move the gradients at and beside Sn. In our tests it moved some heavy elements' by next to nothing, and Bi's in Bi₂Se₃ by over half."], "caution": "Some of these results are doubtful; see the notes after them.", "structure": {"cell": {"a": 4.664, "b": 6.061, "c": 7.016, "beta": 100.26}, "sites": [["Pd", "2i", 0, 0.2577, 0], ["Pd", "4o", 0.35, 0.2529, 0.6753], ["Ag", "1d", 0.5, 0, 0], ["Ag", "2m", 0.1558, 0, 0.3372], ["Ag", "2n", 0.1572, 0.5, 0.3442], ["Sn", "1e", 0.5, 0.5, 0]], "relaxed_in": "r²SCAN", "starting_structure": "a calculated one from the Alexandria database"}, "values": {"sites": {"Pd1": {"Vzz_1e21_V_per_m2": 4.45, "asymmetry": 0.57, "Vzz_axis": "at 34° to its shortest bond (to Sn)", "isotope": "105Pd", "quadrupole_coupling_size_MHz": 71.0, "highest_NQR_line_MHz": 20.2}, "Pd2": {"Vzz_1e21_V_per_m2": 4.08, "asymmetry": 0.35, "Vzz_axis": "along its bonds to Ag and Sn", "isotope": "105Pd", "quadrupole_coupling_size_MHz": 65.2, "highest_NQR_line_MHz": 19.1}, "Ag1": {"Vzz_1e21_V_per_m2": -2.56, "asymmetry": 0.6}, "Ag2": {"Vzz_1e21_V_per_m2": null}, "Ag3": {"Vzz_1e21_V_per_m2": -1.1, "asymmetry": 0.94}, "Sn": {"Vzz_1e21_V_per_m2": -5.41, "asymmetry": 0.36}}}, "ground_state": {"method": "r²SCAN", "program": "our DFT code", "energy_above_hull_meV_per_atom": 19, "magnetic_order": "none"}, "notes_on_the_results": {"notes": ["In 10²¹ V/m², Vzz comes out as −0.79 (asymmetry 0.48) at Ag2. That isn't given as a value, since it changes much with the k-points.", "At Pd1, a coarser mesh of k-points changes the gradient by 5%.", "At Pd2, a coarser mesh of k-points changes the gradient by 6%.", "By Löwdin's projections, Pd1's d orbitals hold 9.49 electrons, and dxy + dx²−y² − (dxz + dyz)/2 − dz² is +0.07, with z along the axis of Vzz; Pd2's d orbitals hold 9.50 electrons, and dxy + dx²−y² − (dxz + dyz)/2 − dz² is +0.07, with z along the axis of Vzz. These counts move charge from anions to cations, so they compare only between sites with like neighbours, and to about 0.03 electron. A positive imbalance makes Vzz more positive, but uneven p orbitals, which aren't counted, often outweigh it.", "The gradient at Pd1 and Pd2 is what is left of large parts that cancel. In our repeats of gradients over 0.3 × 10²¹ V/m² that passed our other checks, our DFT code's and VASP's sizes differed by over a quarter at 3 of 36 sites of Pd and 12 of 55 of Pt.", "At Ag1, Ag3 and Sn, a coarser mesh of k-points may change the gradient by up to a quarter, or by 0.04 × 10²¹ V/m² where it is small.", "Where the asymmetry is near 1, Vzz's sign and axis say little."]}, "run_times": {"this_property": ["Our DFT code, r²SCAN single point with electric field gradients, 2 runs (12 atoms): 17 s (432 k-points) and 28 s (972 k-points) on 16 vCPUs (AMD EPYC).", "Our DFT code, r²SCAN single point (12 atoms, 432 k-points): 33 s on 16 vCPUs (AMD EPYC).", "Together these used 21 vCPU-minutes."]}}